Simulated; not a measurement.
{"formula": "Ba2Y3Si2O8F5", "space_group": "Pba2", "property": "Raman spectrum", "method": {"name": "harmonic modes at Γ, from force constants, Born charges and Raman tensors by perturbation theory in r²SCAN, with Placzek's formula for a powder's areas at 532 nm and 300 K, off resonance", "program": "The DFT code, with our own scripts for the modes, their symmetries and their areas", "known_error": "In our tests on 40 insulators, half of 110 measured Raman lines were met within 1.4%, and nine in ten within 7%; the line of largest area was the one that is measured strongest in 8 of 10 crystals (whose spectra we took from memory), and no efficiency was set against a measured one."}, "notes": ["Strongest means of largest area. Widths aren't calculated, and a narrow line may stand taller.", "Only a few kinds of bond are examined in naming a mode's motion, so it may also stretch others.", "Stability away from Γ wasn't calculated.", "The remaining notes are on the crystal's structure and ground state.", "The gap in r²SCAN is typically 20 to 30% too narrow, by our tests."], "values": {"lines_allowed_by_symmetry": 117, "strongest_line_cm-1": 874, "strongest_line_percent_of_area": 11, "strongest_line_efficiency_1e-9_per_cm_per_sr": 12, "total_efficiency_1e-9_per_cm_per_sr": 110, "lines": [{"frequency_cm-1": 61, "symmetry": "A1", "area_percent_of_strongest": 5, "kinetic_energy_and_motion": "Ba 88%"}, {"frequency_cm-1": 61, "symmetry": "B1", "area_percent_of_strongest": 3, "kinetic_energy_and_motion": "Ba 87%"}, {"frequency_cm-1": 64, "symmetry": "B2", "area_percent_of_strongest": 3, "kinetic_energy_and_motion": "Ba 63%, F 17%"}, {"frequency_cm-1": 67, "symmetry": "A2", "area_percent_of_strongest": 13, "kinetic_energy_and_motion": "Ba 47%, Y 27%"}, {"frequency_cm-1": 80, "symmetry": "B2", "area_percent_of_strongest": 3, "kinetic_energy_and_motion": "Ba 45%, Y 31%"}, {"frequency_cm-1": 83, "symmetry": "A2", "area_percent_of_strongest": "<1", "kinetic_energy_and_motion": "Ba 76%"}, {"frequency_cm-1": 84, "symmetry": "A1", "area_percent_of_strongest": 17, "kinetic_energy_and_motion": "Ba 77%"}, {"frequency_cm-1": 93, "symmetry": "B1", "area_percent_of_strongest": "<1", "kinetic_energy_and_motion": "Ba 55%, F 22%"}, {"frequency_cm-1": 98, "symmetry": "B1", "area_percent_of_strongest": "<1", "kinetic_energy_and_motion": "F 33%, Y 23%, O 21%"}, {"frequency_cm-1": 106, "symmetry": "B2", "area_percent_of_strongest": 1, "kinetic_energy_and_motion": "Ba 44%, Y 34%"}, {"frequency_cm-1": 106, "symmetry": "A2", "area_percent_of_strongest": "<1", "kinetic_energy_and_motion": "Ba 67%"}, {"frequency_cm-1": 108, "symmetry": "B1", "area_percent_of_strongest": 1, "kinetic_energy_and_motion": "Ba 56%, Y 21%"}, {"frequency_cm-1": 112, "symmetry": "B2", "area_percent_of_strongest": 3, "kinetic_energy_and_motion": "Ba 46%, F 28%, Y 16%"}, {"frequency_cm-1": 113, "symmetry": "B1", "area_percent_of_strongest": 2, "kinetic_energy_and_motion": "F 38%, Y 27%, Ba 22%"}, {"frequency_cm-1": 115, "symmetry": "A2", "area_percent_of_strongest": 3, "kinetic_energy_and_motion": "Ba 44%, F 26%, Y 24%"}, {"frequency_cm-1": 117, "symmetry": "B2", "area_percent_of_strongest": 11, "kinetic_energy_and_motion": "F 51%, O 19%, Ba 18%"}, {"frequency_cm-1": 121, "symmetry": "A1", "area_percent_of_strongest": 14, "kinetic_energy_and_motion": "Ba 55%, Y 23%"}, {"frequency_cm-1": 124, "symmetry": "A1", "area_percent_of_strongest": 11, "kinetic_energy_and_motion": "F 32%, Ba 23%, O 22%"}, {"frequency_cm-1": 129, "symmetry": "A2", "area_percent_of_strongest": 2, "kinetic_energy_and_motion": "F 37%, O 22%, Ba 21%"}, {"frequency_cm-1": 135, "symmetry": "B1", "area_percent_of_strongest": "<1", "kinetic_energy_and_motion": "Y 63%"}, {"frequency_cm-1": 137, "symmetry": "B2", "area_percent_of_strongest": 1, "kinetic_energy_and_motion": "Y 62%, Ba 16%"}, {"frequency_cm-1": 139, "symmetry": "A2", "area_percent_of_strongest": 1, "kinetic_energy_and_motion": "O 32%, Y 31%, Ba 23%"}, {"frequency_cm-1": 151, "symmetry": "B1", "area_percent_of_strongest": "<1", "kinetic_energy_and_motion": "F 49%, Y 42%"}, {"frequency_cm-1": 152, "symmetry": "A1", "area_percent_of_strongest": "<1", "kinetic_energy_and_motion": "Y 59%, F 16%"}, {"frequency_cm-1": 154, "symmetry": "B2", "area_percent_of_strongest": 30, "kinetic_energy_and_motion": "F 56%, Y 23%"}, {"frequency_cm-1": 165, "symmetry": "B2", "area_percent_of_strongest": 4, "kinetic_energy_and_motion": "Y 43%, F 29%, O 18%"}, {"frequency_cm-1": 169, "symmetry": "A2", "area_percent_of_strongest": 7, "kinetic_energy_and_motion": "O 52%, F 26%"}, {"frequency_cm-1": 169, "symmetry": "B1", "area_percent_of_strongest": 35, "kinetic_energy_and_motion": "F 54%, Y 32%"}, {"frequency_cm-1": 174, "symmetry": "A1", "area_percent_of_strongest": 9, "kinetic_energy_and_motion": "O 32%, F 30%, Y 22%"}, {"frequency_cm-1": 178, "symmetry": "A1", "area_percent_of_strongest": 7, "kinetic_energy_and_motion": "Y 42%, F 34%, O 20%"}, {"frequency_cm-1": 183, "symmetry": "B2", "area_percent_of_strongest": 10, "kinetic_energy_and_motion": "O 57%, Y 21%"}, {"frequency_cm-1": 188, "symmetry": "B1", "area_percent_of_strongest": "<1", "kinetic_energy_and_motion": "F 33%, O 33%, Y 21%"}, {"frequency_cm-1": 192, "symmetry": "A1", "area_percent_of_strongest": 16, "kinetic_energy_and_motion": "F 66%, O 23%"}, {"frequency_cm-1": 194, "symmetry": "B2", "area_percent_of_strongest": "<1", "kinetic_energy_and_motion": "F 46%, O 38%"}, {"frequency_cm-1": 195, "symmetry": "B1", "area_percent_of_strongest": 1, "kinetic_energy_and_motion": "F 46%, O 28%, Y 16%"}, {"frequency_cm-1": 195, "symmetry": "A2", "area_percent_of_strongest": 4, "kinetic_energy_and_motion": "F 70%, O 16%"}, {"frequency_cm-1": 201, "symmetry": "B2", "area_percent_of_strongest": 3, "kinetic_energy_and_motion": "F 54%, O 22%"}, {"frequency_cm-1": 202, "symmetry": "A2", "area_percent_of_strongest": "<1", "kinetic_energy_and_motion": "O 45%, Y 34%"}, {"frequency_cm-1": 202, "symmetry": "B1", "area_percent_of_strongest": 3, "kinetic_energy_and_motion": "O 36%, Y 32%"}, {"frequency_cm-1": 204, "symmetry": "A2", "area_percent_of_strongest": 12, "kinetic_energy_and_motion": "Y 39%, F 39%, O 18%"}, {"frequency_cm-1": 211, "symmetry": "A1", "area_percent_of_strongest": 3, "kinetic_energy_and_motion": "O 37%, Y 28%, F 25%"}, {"frequency_cm-1": 214, "symmetry": "B2", "area_percent_of_strongest": 1, "kinetic_energy_and_motion": "F 51%, Y 47%; stretches Y–F"}, {"frequency_cm-1": 217, "symmetry": "B1", "area_percent_of_strongest": 5, "kinetic_energy_and_motion": "F 43%, Y 30%, O 21%"}, {"frequency_cm-1": 224, "symmetry": "A2", "area_percent_of_strongest": 3, "kinetic_energy_and_motion": "Y 56%, F 27%"}, {"frequency_cm-1": 224, "symmetry": "B1", "area_percent_of_strongest": "<1", "kinetic_energy_and_motion": "O 52%, F 29%, Y 16%"}, {"frequency_cm-1": 227, "symmetry": "A1", "area_percent_of_strongest": 18, "kinetic_energy_and_motion": "O 46%, Y 25%, F 17%"}, {"frequency_cm-1": 235, "symmetry": "B2", "area_percent_of_strongest": 9, "kinetic_energy_and_motion": "O 41%, F 27%"}, {"frequency_cm-1": 235, "symmetry": "A2", "area_percent_of_strongest": "<1", "kinetic_energy_and_motion": "F 38%, Y 36%, O 18%"}, {"frequency_cm-1": 236, "symmetry": "A1", "area_percent_of_strongest": 20, "kinetic_energy_and_motion": "F 44%, Y 41%"}, {"frequency_cm-1": 244, "symmetry": "A1", "area_percent_of_strongest": 28, "kinetic_energy_and_motion": "O 53%, F 25%, Y 20%"}, {"frequency_cm-1": 247, "symmetry": "A2", "area_percent_of_strongest": "<1", "kinetic_energy_and_motion": "O 31%, F 28%, Y 24%"}, {"frequency_cm-1": 248, "symmetry": "B2", "area_percent_of_strongest": 1, "kinetic_energy_and_motion": "O 51%, Y 27%, F 20%"}, {"frequency_cm-1": 249, "symmetry": "A2", "area_percent_of_strongest": 6, "kinetic_energy_and_motion": "O 48%, F 23%, Y 22%"}, {"frequency_cm-1": 255, "symmetry": "A1", "area_percent_of_strongest": 16, "kinetic_energy_and_motion": "F 50%, O 24%, Y 20%"}, {"frequency_cm-1": 256, "symmetry": "B2", "area_percent_of_strongest": 9, "kinetic_energy_and_motion": "O 36%, F 34%, Y 26%"}, {"frequency_cm-1": 258, "symmetry": "B1", "area_percent_of_strongest": 9, "kinetic_energy_and_motion": "F 57%, O 25%, Y 17%; stretches Y–F"}, {"frequency_cm-1": 262, "symmetry": "B1", "area_percent_of_strongest": 6, "kinetic_energy_and_motion": "O 52%, Y 27%, F 17%"}, {"frequency_cm-1": 272, "symmetry": "A1", "area_percent_of_strongest": 40, "kinetic_energy_and_motion": "O 67%, F 26%"}, {"frequency_cm-1": 281, "symmetry": "A2", "area_percent_of_strongest": "<1", "kinetic_energy_and_motion": "F 50%, O 40%"}, {"frequency_cm-1": 281, "symmetry": "B2", "area_percent_of_strongest": 3, "kinetic_energy_and_motion": "F 47%, O 33%"}, {"frequency_cm-1": 282, "symmetry": "B1", "area_percent_of_strongest": 4, "kinetic_energy_and_motion": "O 45%, F 33%, Y 16%"}, {"frequency_cm-1": 285, "symmetry": "A1", "area_percent_of_strongest": 7, "kinetic_energy_and_motion": "O 52%, F 25%, Y 19%"}, {"frequency_cm-1": 294, "symmetry": "B2", "area_percent_of_strongest": 1, "kinetic_energy_and_motion": "O 44%, F 34%; stretches Y–O and Y–F"}, {"frequency_cm-1": 301, "symmetry": "B1", "area_percent_of_strongest": 3, "kinetic_energy_and_motion": "F 58%, O 24%"}, {"frequency_cm-1": 303, "symmetry": "A2", "area_percent_of_strongest": 32, "kinetic_energy_and_motion": "O 50%, F 31%"}, {"frequency_cm-1": 314, "symmetry": "B2", "area_percent_of_strongest": 2, "kinetic_energy_and_motion": "O 38%, F 37%, Y 17%"}, {"frequency_cm-1": 317, "symmetry": "B1", "area_percent_of_strongest": 2, "kinetic_energy_and_motion": "F 48%, O 35%; stretches Y–F"}, {"frequency_cm-1": 327, "symmetry": "A1", "area_percent_of_strongest": 4, "kinetic_energy_and_motion": "F 88%; stretches Y–F"}, {"frequency_cm-1": 329, "symmetry": "A2", "area_percent_of_strongest": 2, "kinetic_energy_and_motion": "F 83%; stretches Y–F"}, {"frequency_cm-1": 331, "symmetry": "B2", "area_percent_of_strongest": 5, "kinetic_energy_and_motion": "F 70%, O 16%; stretches Y–F"}, {"frequency_cm-1": 332, "symmetry": "B1", "area_percent_of_strongest": 3, "kinetic_energy_and_motion": "O 51%, F 40%"}, {"frequency_cm-1": 342, "symmetry": "B2", "area_percent_of_strongest": 2, "kinetic_energy_and_motion": "F 56%, O 23%, Y 16%; stretches Y–F"}, {"frequency_cm-1": 351, "symmetry": "A1", "area_percent_of_strongest": 35, "kinetic_energy_and_motion": "O 67%"}, {"frequency_cm-1": 360, "symmetry": "B1", "area_percent_of_strongest": 3, "kinetic_energy_and_motion": "F 74%; stretches Y–F"}, {"frequency_cm-1": 367, "symmetry": "B1", "area_percent_of_strongest": 3, "kinetic_energy_and_motion": "O 37%, F 37%, Y 15%"}, {"frequency_cm-1": 369, "symmetry": "A2", "area_percent_of_strongest": 5, "kinetic_energy_and_motion": "O 52%, F 22%, Si 16%"}, {"frequency_cm-1": 371, "symmetry": "B2", "area_percent_of_strongest": 3, "kinetic_energy_and_motion": "F 58%, O 35%; stretches Y–F"}, {"frequency_cm-1": 374, "symmetry": "A1", "area_percent_of_strongest": 15, "kinetic_energy_and_motion": "F 74%; stretches Y–F"}, {"frequency_cm-1": 375, "symmetry": "A2", "area_percent_of_strongest": 13, "kinetic_energy_and_motion": "F 44%, O 38%; stretches Y–F"}, {"frequency_cm-1": 384, "symmetry": "A1", "area_percent_of_strongest": 8, "kinetic_energy_and_motion": "O 93%; bends SiO₄ groups"}, {"frequency_cm-1": 384, "symmetry": "A2", "area_percent_of_strongest": 41, "kinetic_energy_and_motion": "O 76%, F 19%; bends SiO₄ groups"}, {"frequency_cm-1": 396, "symmetry": "B2", "area_percent_of_strongest": 27, "kinetic_energy_and_motion": "O 96%; bends SiO₄ groups"}, {"frequency_cm-1": 403, "symmetry": "B1", "area_percent_of_strongest": 32, "kinetic_energy_and_motion": "O 93%; bends SiO₄ groups"}, {"frequency_cm-1": 404, "symmetry": "A1", "area_percent_of_strongest": 24, "kinetic_energy_and_motion": "F 53%, O 41%"}, {"frequency_cm-1": 411, "symmetry": "A2", "area_percent_of_strongest": "<1", "kinetic_energy_and_motion": "F 60%, O 30%"}, {"frequency_cm-1": 417, "symmetry": "A1", "area_percent_of_strongest": 7, "kinetic_energy_and_motion": "F 50%, O 44%"}, {"frequency_cm-1": 429, "symmetry": "A2", "area_percent_of_strongest": 5, "kinetic_energy_and_motion": "O 61%, F 35%; bends SiO₄ groups"}, {"frequency_cm-1": 431, "symmetry": "B2", "area_percent_of_strongest": 2, "kinetic_energy_and_motion": "O 79%, F 19%; bends SiO₄ groups"}, {"frequency_cm-1": 437, "symmetry": "B1", "area_percent_of_strongest": 3, "kinetic_energy_and_motion": "O 75%, F 17%; bends SiO₄ groups"}, {"frequency_cm-1": 490, "symmetry": "A1", "area_percent_of_strongest": 2, "kinetic_energy_and_motion": "O 69%, Si 28%; bends SiO₄ groups"}, {"frequency_cm-1": 502, "symmetry": "B1", "area_percent_of_strongest": 1, "kinetic_energy_and_motion": "O 70%, Si 26%; bends SiO₄ groups"}, {"frequency_cm-1": 506, "symmetry": "B2", "area_percent_of_strongest": 2, "kinetic_energy_and_motion": "O 65%, Si 31%; bends SiO₄ groups"}, {"frequency_cm-1": 523, "symmetry": "A2", "area_percent_of_strongest": 6, "kinetic_energy_and_motion": "O 81%, Si 16%; bends SiO₄ groups"}, {"frequency_cm-1": 539, "symmetry": "B2", "area_percent_of_strongest": "<1", "kinetic_energy_and_motion": "O 76%, Si 21%; bends SiO₄ groups"}, {"frequency_cm-1": 539, "symmetry": "B1", "area_percent_of_strongest": "<1", "kinetic_energy_and_motion": "O 73%, Si 25%; bends SiO₄ groups"}, {"frequency_cm-1": 549, "symmetry": "B2", "area_percent_of_strongest": "<1", "kinetic_energy_and_motion": "O 76%, Si 22%; bends SiO₄ groups"}, {"frequency_cm-1": 550, "symmetry": "A2", "area_percent_of_strongest": "<1", "kinetic_energy_and_motion": "O 78%, Si 20%; bends SiO₄ groups"}, {"frequency_cm-1": 552, "symmetry": "B1", "area_percent_of_strongest": 2, "kinetic_energy_and_motion": "O 72%, Si 20%; bends SiO₄ groups"}, {"frequency_cm-1": 560, "symmetry": "A1", "area_percent_of_strongest": 20, "kinetic_energy_and_motion": "O 78%, Si 19%; bends SiO₄ groups"}, {"frequency_cm-1": 579, "symmetry": "A1", "area_percent_of_strongest": 4, "kinetic_energy_and_motion": "O 77%, Si 19%; bends SiO₄ groups"}, {"frequency_cm-1": 579, "symmetry": "A2", "area_percent_of_strongest": "<1", "kinetic_energy_and_motion": "O 77%, Si 19%; bends SiO₄ groups"}, {"frequency_cm-1": 846, "symmetry": "A1", "area_percent_of_strongest": 10, "kinetic_energy_and_motion": "O 62%, Si 37%; stretches Si–O antisymmetrically"}, {"frequency_cm-1": 853, "symmetry": "A2", "area_percent_of_strongest": 3, "kinetic_energy_and_motion": "O 67%, Si 32%; stretches Si–O antisymmetrically"}, {"frequency_cm-1": 856, "symmetry": "B2", "area_percent_of_strongest": 8, "kinetic_energy_and_motion": "O 89%; stretches Si–O"}, {"frequency_cm-1": 866, "symmetry": "B1", "area_percent_of_strongest": 1, "kinetic_energy_and_motion": "O 94%; stretches Si–O"}, {"frequency_cm-1": 870, "symmetry": "A2", "area_percent_of_strongest": 6, "kinetic_energy_and_motion": "O 88%; stretches Si–O"}, {"frequency_cm-1": 874, "symmetry": "A1", "area_percent_of_strongest": 100, "kinetic_energy_and_motion": "O 93%; stretches Si–O"}, {"frequency_cm-1": 880, "symmetry": "B2", "area_percent_of_strongest": 11, "kinetic_energy_and_motion": "O 68%, Si 32%; stretches Si–O antisymmetrically"}, {"frequency_cm-1": 896, "symmetry": "B1", "area_percent_of_strongest": 4, "kinetic_energy_and_motion": "O 62%, Si 38%; stretches Si–O antisymmetrically"}, {"frequency_cm-1": 909, "symmetry": "B1", "area_percent_of_strongest": 1, "kinetic_energy_and_motion": "O 58%, Si 41%; stretches Si–O antisymmetrically"}, {"frequency_cm-1": 909, "symmetry": "A1", "area_percent_of_strongest": 20, "kinetic_energy_and_motion": "O 57%, Si 43%; stretches Si–O antisymmetrically"}, {"frequency_cm-1": 937, "symmetry": "B2", "area_percent_of_strongest": 3, "kinetic_energy_and_motion": "O 57%, Si 43%; stretches Si–O antisymmetrically"}, {"frequency_cm-1": 945, "symmetry": "A2", "area_percent_of_strongest": "<1", "kinetic_energy_and_motion": "O 57%, Si 43%; stretches Si–O antisymmetrically"}, {"frequency_cm-1": 958, "symmetry": "B1", "area_percent_of_strongest": "<1", "kinetic_energy_and_motion": "O 59%, Si 41%; stretches Si–O antisymmetrically"}, {"frequency_cm-1": 959, "symmetry": "B2", "area_percent_of_strongest": 3, "kinetic_energy_and_motion": "O 60%, Si 40%; stretches Si–O antisymmetrically"}, {"frequency_cm-1": 964, "symmetry": "A1", "area_percent_of_strongest": 6, "kinetic_energy_and_motion": "O 59%, Si 41%; stretches Si–O antisymmetrically"}, {"frequency_cm-1": 1000, "symmetry": "A2", "area_percent_of_strongest": 2, "kinetic_energy_and_motion": "O 60%, Si 40%; stretches Si–O antisymmetrically"}], "optical_modes_by_where_symmetry_allows_them": {"Raman": "29A2", "Raman and infrared": "28A1 + 30B1 + 30B2"}, "mean_electronic_permittivity": 2.89}, "structure": {"cell": {"a": 8.874, "b": 12.647, "c": 5.095}, "sites": [["Ba", "4c", 0.1414, 0.2945, 0], ["Y", "2a", 0, 0, 0.0042], ["Y", "4c", 0.1781, 0.5609, 0.444], ["Si", "4c", 0.0766, 0.8429, 0.4386], ["O", "4c", 0.0825, 0.8581, 0.7536], ["O", "4c", 0.0885, 0.1264, 0.3176], ["O", "4c", 0.1222, 0.7259, 0.3339], ["O", "4c", 0.1873, 0.9259, 0.2804], ["F", "2b", 0, 0.5, 0.1551], ["F", "4c", 0.0622, 0.4102, 0.6093], ["F", "4c", 0.2273, 0.0779, 0.8436]], "relaxed_in": "r²SCAN", "starting_structure": "a measured one from the Crystallography Open Database"}, "ground_state": {"method": "r²SCAN", "program": "dft", "energy_above_hull_meV_per_atom": 3, "magnetic_order": "none"}, "notes_on_the_results": {"notes": ["In the vibration at 874 cm⁻¹, with the largest move of an atom taken as 0.1 Å, the first-order changes of length include +0.02 to +0.12 Å for Si–O (1.62 to 1.65 Å long, and changing most at 1.62), −0.08 to −0.01 Å for Y–O (2.22 to 2.39 Å long, and changing most at 2.32) and −0.04 to 0.00 Å for Ba–O (2.67 to 3.04 Å long, and changing most at 2.87).", "For the three strongest lines, the sites with at least 15% of the kinetic energy are: O2 (36%), O1 (33%) and O3 (18%) in the A1 line at 874 cm⁻¹; O4 (40%) and O2 (17%) in the A2 line at 384 cm⁻¹; O1 (29%), F2 (23%) and O2 (22%) in the A1 line at 272 cm⁻¹. An element's sites are numbered in the structure's order.", "Polar modes are given at their transverse frequencies, with only the Raman area that is scattered within about 15 cm⁻¹ of those. Their longitudinal and oblique waves scatter at other frequencies, up to 1015 cm⁻¹, and are left out of the lines, the total and the shares."]}, "run_times": {"this_property": ["r²SCAN DFPT Γ-point phonons, permittivity and Born charges with their ground state (40 atoms, 24 k-points, further k-points of its own for the field's response): 5.1 min on 16 vCPUs (AMD EPYC).", "r²SCAN DFPT Raman tensors and χ⁽²⁾ with their ground state (40 atoms, 12 k-points, 24-point k-mesh for the density and further k-points of its own for the field's response): 2.0 min on 16 vCPUs (AMD EPYC).", "Together these used 1.9 vCPU-hours."]}}